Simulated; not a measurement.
{"what": "the Si 2p and O 1s XPS lines at a defect", "defect": "a vacancy of O", "place": "4.5 Å into the amorphous SiO₂ from interface 2, strained Si₀.₅Ge₀.₅(001) under SiO₂", "stack": "SiO₂ on strained Si₀.₅Ge₀.₅(001)", "series": ["XPS lines: the O vacancy in a stack of SiO₂ on strained Si₀.₅Ge₀.₅(001), by its depth at interface 2, strained Si₀.₅Ge₀.₅(001) under SiO₂"], "model": "The clean cell has 208 atoms and is 10.9 × 10.9 Å in the plane. It repeats 18 Å of Si₀.₅Ge₀.₅ and 12 Å of amorphous SiO₂, with no vacuum. In the plane the Si₀.₅Ge₀.₅ has r²SCAN's lattice constant of Si (a = 5.444 Å). The alloy is ordered, but its atoms that bond to the film's anions are all Si, and so are those that bear H. Its band edges are those of a 16-atom cell, which in r²SCAN lay within 0.06 eV (about 10% of the gap) of the mean of six random 64-atom ones. The film is one small, fully bonded network of about 2.2 g/cm³, which stands in for the glass. The channel's atoms with one, two and three bonds to O number 2, 5 and 2 at interface 1, and 2, 5 and 0 at interface 2. The cell has the bonds of a model of SiO₂ on Si(001). That is one of 48 networks that were annealed by switching bonds under a model of springs, with six H atoms on chosen sorts of site. The learned potential PET-MAD relaxed the lowest, and r²SCAN chose among eight for a low energy, a clean gap, a small field in the channel and a usual density. The cell was aged until 47 anneals and pushes with PET-MAD proposed nothing that r²SCAN put 0.01 eV lower. r²SCAN then relaxed its atoms and its period. A real interface has many local structures, and this is only one. The disorder of so small a cell leaves a built-in field of about 0.5 V/nm in the film, in HSE06, which shifts its levels with depth.", "method": "XPS binding energies by ΔSCF in VASP 6.6.1, with plane waves to 420 eV and PAW potentials, in the screened hybrid HSE06, the meta-GGA r²SCAN and the GGA PBEsol, each self-consistent. A binding energy is the total energy with one core electron taken from one atom, less the ground state's, with the atoms held. The valence electrons relax about the hole. The hole is spherical and has no spin, and the other core electrons are frozen, so there are no multiplets, spin–orbit splittings, satellites or widths. The structures were relaxed beforehand in our DFT code's HSE06. The runs have the one k-point (¼, ¼, ¼). The electron leaves the cell, and the hole's periodic images are removed by this study's own solution of Komsa and Pasquarello's model, with the layers' calculated optical permittivities. That leaves a lone hole at its nearest interface, with the thick layer on each side going on for ever, and with any layer of under 8.5 Å between them as it is. No layer has free carriers. The defect has the lowest form that a search found near its site, from starts that were built by rule or proposed by learned potentials. It's named as it was built, and its bonds show what it became. Only a few of the added and near atoms have a hole. Most near ones were picked for a bond to an added atom or for the largest change of their potential in our DFT code, so they aren't typical. Each charge has the spin that a search for lower electronic states found in our DFT code, and keeps it with the hole. Of the charges that stayed at the defect, those given are up to three that HSE06 has lowest as the Fermi level crosses the gap of Si₀.₅Ge₀.₅, with the one at its top, and the neutral one of a bare O vacancy. None under −4 was tried, and those over +4 only for some impurities and added protons. The defect's own images are removed by that model too, with static permittivities, and its cell is lined up with the clean stack at the far atoms. The PAW files are Ge_d_GW, H, O and Si_GW. VASP's warning from BRMIX comes once, as a charged cell's run starts from neutral atoms' densities, and is harmless there. Where mixing didn't settle, a run went on by direct minimisation, and any error from FEXCP is that first try's.", "known_errors": "Against measurements, this study's HSE06 values (r²SCAN's at metals) were off on average by 0.32 eV (28.4%) in 55 shifts of atoms at interfaces or defects (with the right sign in 50 of the 51 of 0.3 eV or more), 0.33 eV (12.1%) in 16 shifts between layers (with the right sign in 16 of the 16 of 0.3 eV or more) and 0.42 eV (42% of a typical shift of 1 eV) in 38 lines counted from another element's or from a metal's Fermi level. Our marks are 25% with nine right signs in ten for each of the first two groups, and 0.5 eV for the third. By those, the first misses. Without GeO₂'s values, whose miss led us to change Ge's PAW file, the first group was 0.29 eV (26.6%) off, and the first misses. 49 more measured values have no calculated one. A measured peak's assignment to a bonding is itself often inferred, and some were measured on another shell, as Ga's and Ge's 3d. Of the shifts in the first two groups, Si's 36 were 0.20 eV (10.8%) off; O's 12 were 0.50 eV (32.1%) off. As a test of the frozen core, HSE06's shifts between gas molecules were set against all-electron ΔSCF in PySCF: Si 2p was, on average over 5 shifts, 0.26 eV (12%) too large; O 1s was, on average over 15 shifts, 0.02 eV (1%) off. In r²SCAN, a cell of twice the area moved six shifts in three clean stacks by up to 0.04 eV (4% of a shift of 1 eV), and a 4 × 4 mesh of k-points by up to 0.01. A shift between two layers includes this model's interface dipole. Its error can only be judged from the band offsets, which have the functional's own error too. In our DFT code's HSE06 its barrier for electrons from Si₀.₅Ge₀.₅ into amorphous SiO₂, as a mean over its interfaces, is 0.70 eV (23%) under one laboratory's measurement. Over this study's defects the size checks average 0.02, 0.03 and 0.07 eV at charges 0, ±1 and ±2 (about 9, 3 and 6% of the initial-state changes), though far-reaching forms have none. At ±3 and ±4, where few have one, the correction for the defect's images averages 0.4 eV (25%). No higher charge has one, so those are the least sure. ", "notes": ["A hole and its periodic images can pull an empty level under the filled ones, and the lowest state then has electrons in that level, which sudden photoemission need not put there. Where that happened or was likely, or the run didn't settle, the value is instead that of the state which direct minimisation reaches from the ground state's orbitals, with no empty bands, of which VASP warns. That is so in PBEsol for Si141 in charge 0, and in r²SCAN and PBEsol for Si136 in charge 0."], "conventions": "A shift is positive where the binding energy is higher, and counts from a layer's mean line in the clean stack: Si 2p from that of the Si₀.₅Ge₀.₅ and O 1s from that of the amorphous SiO₂. A mean line is that of the layer's regular inner atoms, with their mean initial state and the mean screening of up to three of them. A shift's initial-state part is that of the core's Kohn–Sham level in the ground state, and its final-state part is the rest, which comes from how the hole is screened. Each binding energy is calculated as a difference from the same line in a gas, and put on an absolute scale by the measured Si 2p at 107.3 eV in SiH₄ (as given in Ozaki, arXiv:1607.05544, 2016) and O 1s at 539.9 eV in H₂O (as given in Huang, J. Chem. Theory Comput., 20, 7990, 2024). A shift uses no measured value. The valence edge of Si₀.₅Ge₀.₅ is its bulk's, at the layer's middle in the clean stack, in each functional's own bands, and a crystal's includes spin–orbit coupling. Its distance from this cell's last filled level is our DFT code's, with r²SCAN's for PBEsol. A measurement from the Fermi level is higher by that level's height over the edge. An IAO charge is an atom's charge in our DFT code's intrinsic atomic orbitals, in HSE06, without the hole. Atoms keep their numbers in the clean stack. A depth counts from the plane that divides two layers, which an interface's own atoms can lie on either side of. Both interfaces are strained Si₀.₅Ge₀.₅(001) under SiO₂. Added atoms follow the last. A change is an atom's binding energy with the defect, less its own in the clean stack. Places in Å count from the defect's centre, with z across the layers. A size check is what a cell of twice the area, relaxed again, would add to a line's initial-state part, going by the potential at that atom in our DFT code's HSE06. The values don't include it.", "mean_lines_of_the_clean_stack": [{"line": "Si 2p", "layer": "Si₀.₅Ge₀.₅", "inner_atoms": 36, "of_which_a_hole_counts_in_the_mean": 1, "shift_eV": "the zero", "Si 2p binding energy from the valence edge of Si₀.₅Ge₀.₅, eV": {"HSE06": 99.67, "r²SCAN": 99.78, "PBEsol": 100.07}, "standard_deviation_of_their_initial_state_shifts_in_PBEsol_eV": 0.07, "slope_of_the_layer's_initial_state_shifts_along_z_in_PBEsol_eV_per_nm": -0.03, "part of the line that is screening by the other layers, in the continuum model, eV": 0.02}, {"line": "Si 2p", "layer": "amorphous SiO₂", "inner_atoms": 17, "of_which_a_hole_counts_in_the_mean": 3, "shift_eV": {"HSE06": 4.2, "r²SCAN": 4.3, "PBEsol": 3.9}, "Si 2p binding energy from the valence edge of Si₀.₅Ge₀.₅, eV": {"HSE06": 103.86, "r²SCAN": 104.08, "PBEsol": 103.98}, "standard_deviation_of_their_initial_state_shifts_in_PBEsol_eV": 0.23, "slope_of_the_layer's_initial_state_shifts_along_z_in_PBEsol_eV_per_nm": 0.69, "part of the line that is screening by the other layers, in the continuum model, eV": -0.24}, {"line": "O 1s", "layer": "amorphous SiO₂", "inner_atoms": 28, "of_which_a_hole_counts_in_the_mean": 3, "shift_eV": "the zero", "O 1s binding energy from the valence edge of Si₀.₅Ge₀.₅, eV": {"HSE06": 532.85, "r²SCAN": 533.13, "PBEsol": 533.27}, "standard_deviation_of_their_initial_state_shifts_in_PBEsol_eV": 0.15, "slope_of_the_layer's_initial_state_shifts_along_z_in_PBEsol_eV_per_nm": 0.69, "part of the line that is screening by the other layers, in the continuum model, eV": -0.24}], "the_same_atoms_in_the_clean_stack": [{"atom": "Si141", "place": "5.5 Å into the amorphous SiO₂ from interface 2", "bonds_angstrom": {"O149": 1.605, "O150": 1.615, "O182": 1.616, "O163": 1.631}, "iao_charge": 1.86, "Si 2p shift, eV": {"HSE06": 4.33, "r²SCAN": 4.43, "PBEsol": 4.04}, "parts_of_PBEsol's_shift_eV": {"initial_state": 1.58, "final_state": 2.46}}, {"atom": "Si136", "place": "3.4 Å into the amorphous SiO₂ from interface 2", "bonds_angstrom": {"O150": 1.608, "O189": 1.625, "O165": 1.627, "O162": 1.631}, "iao_charge": 1.86, "Si 2p shift, eV": {"HSE06": 4.49, "r²SCAN": 4.59, "PBEsol": 4.18}, "parts_of_PBEsol's_shift_eV": {"initial_state": 1.85, "final_state": 2.33}}, {"atom": "O149", "place": "5.3 Å into the amorphous SiO₂ from interface 1", "bonds_angstrom": {"Si141": 1.605, "Si122": 1.607}, "bond_angles_degrees": [148], "iao_charge": -0.93, "O 1s shift, eV": {"HSE06": -0.1, "r²SCAN": -0.1, "PBEsol": -0.09}, "parts_of_PBEsol's_shift_eV": {"initial_state": -0.15, "final_state": 0.06}}], "with_the_defect": [{"charge": "0", "net_spin_moment_mu_B": 0, "Fermi levels at which our DFT code's HSE06 has it lowest of the charges that stayed at the defect, in eV over the valence edge of Si₀.₅Ge₀.₅ where that layer comes nearest, in a gap of 0.74 eV": [0.0, 0.74], "place": "4.5 Å into the amorphous SiO₂ from interface 2", "new_bonds_angstrom": {"Si136–Si141": 2.51}, "atoms_with_a_hole": [{"atom": "Si141", "which": "1.3 Å from the defect's centre", "place": "5.3 Å into the amorphous SiO₂ from interface 2", "bonds_angstrom": {"O149": 1.624, "O182": 1.632, "O163": 1.653, "Si136": 2.512}, "iao_charge": 1.42, "Si 2p shift, eV": {"HSE06": 3.74, "r²SCAN": 3.77, "PBEsol": 3.5}, "parts_of_PBEsol's_shift_eV": {"initial_state": 1.6, "final_state": 1.9}, "change_eV": {"HSE06": -0.59, "r²SCAN": -0.67, "PBEsol": -0.54}, "parts_of_PBEsol's_change_eV": {"initial_state": 0.02, "final_state": -0.56}, "size_check_eV": 0.02}, {"atom": "Si136", "which": "1.3 Å from the defect's centre", "place": "3.7 Å into the amorphous SiO₂ from interface 2", "bonds_angstrom": {"O165": 1.643, "O189": 1.644, "O162": 1.663, "Si141": 2.512}, "iao_charge": 1.4, "Si 2p shift, eV": {"HSE06": 3.93, "r²SCAN": 3.99, "PBEsol": 3.68}, "parts_of_PBEsol's_shift_eV": {"initial_state": 1.84, "final_state": 1.84}, "change_eV": {"HSE06": -0.56, "r²SCAN": -0.59, "PBEsol": -0.5}, "parts_of_PBEsol's_change_eV": {"initial_state": 0.0, "final_state": -0.5}, "size_check_eV": 0.02}, {"atom": "O149", "which": "2.4 Å from the defect's centre", "place": "5.5 Å into the amorphous SiO₂ from interface 1", "bonds_angstrom": {"Si122": 1.619, "Si141": 1.624}, "bond_angles_degrees": [148], "iao_charge": -0.92, "O 1s shift, eV": {"HSE06": -0.2, "r²SCAN": -0.21, "PBEsol": -0.2}, "parts_of_PBEsol's_shift_eV": {"initial_state": -0.01, "final_state": -0.19}, "change_eV": {"HSE06": -0.11, "r²SCAN": -0.11, "PBEsol": -0.11}, "parts_of_PBEsol's_change_eV": {"initial_state": 0.14, "final_state": -0.25}, "size_check_eV": 0.0}], "near_atoms_angstrom": {"Si141": [-0.97, -0.12, -0.82], "Si136": [0.72, 0.69, 0.84], "O189": [0.88, -0.47, 1.99], "O149": [-0.39, -0.47, -2.29], "O163": [-1.88, -1.43, -0.38], "O165": [0.01, 2.09, 1.33], "O182": [-1.95, 1.18, -0.99], "O162": [2.29, 1.16, 0.52], "Si140": [-2.34, -2.76, 0.46], "Si129": [1.64, -1.59, 2.92], "O170": [-2.43, -2.22, 1.99], "Si116": [-0.37, 3.67, 1.43], "Si122": [-0.62, -1.15, -3.75], "Si132": [-2.99, 2.06, -1.85], "O159": [-1.27, -3.94, 0.19], "O199": [2.7, -2.45, 2.04], "O114": [3.09, 1.41, -2.44]}, "PBEsol's initial-state changes of the near atoms' lines, with no hole, eV": {"Si141 2p": 0.02, "Si136 2p": 0.0, "O189 1s": 0.09, "O149 1s": 0.14, "O163 1s": 0.04, "O165 1s": -0.01, "O182 1s": 0.04, "O162 1s": 0.04, "Si140 2p": 0.09, "Si129 2p": 0.09, "O170 1s": -0.04, "Si116 2p": -0.03, "Si122 2p": 0.1, "Si132 2p": 0.04, "O159 1s": 0.0, "O199 1s": -0.01, "O114 1s": 0.01}}], "agreement_of_the_functionals_on_the_changes": {"margin": 0.1, "all methods": {"on_each_atom's_sign": {"agree": 3, "disagree": 0}, "on_each_pair's_order": {"agree": 2, "disagree": 0, "too_close_to_tell": 1}}, "r²SCAN against HSE06": {"on_each_atom's_sign": {"agree": 3, "disagree": 0}, "on_each_pair's_order": {"agree": 2, "disagree": 0, "too_close_to_tell": 1}, "mean_difference": -0.0367, "mean_absolute_difference_as_percent_of_the_mean_size": 8.7, "mean_absolute_difference_in_changes_between_atoms_as_percent_of_their_mean_size": 16.7}, "PBEsol against HSE06": {"on_each_atom's_sign": {"agree": 3, "disagree": 0}, "on_each_pair's_order": {"agree": 2, "disagree": 0, "too_close_to_tell": 1}, "mean_difference": 0.0367, "mean_absolute_difference_as_percent_of_the_mean_size": 8.7, "mean_absolute_difference_in_changes_between_atoms_as_percent_of_their_mean_size": 12.5}}, "median minutes for one hole on 32 CPUs, with each functional starting from the last one's orbitals": {"PBEsol": 3.2, "r²SCAN": 4.4, "HSE06": 21.5}, "run_times": ["single points of the ground state in VASP, in PBEsol, then r²SCAN, then HSE06, 2 runs (207 to 208 atoms): 1,834 to 2,461 s each on 32 vCPUs (AMD EPYC, Intel Xeon).", "single points with a core hole in VASP, in PBEsol, then r²SCAN, then HSE06, 13 runs (207 to 208 atoms): 1,587 to 2,928 s each on 32 vCPUs (AMD EPYC, Intel Xeon).", "single points with a core hole and no empty bands in VASP, from PBEsol's ground state, in PBEsol (207 atoms): 269 s on 32 vCPUs (Intel Xeon).", "single points with a core hole and no empty bands in VASP, from PBEsol's ground state, in PBEsol, then r²SCAN (207 atoms): 656 s on 32 vCPUs (AMD EPYC)."]}